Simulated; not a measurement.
{"formula": "Sc3FePd2", "space_group": "P4/mmm", "property": "plasma frequency and Fermi velocity", "method": {"name": "r²SCAN", "program": "The DFT code and BoltzTraP2 26.3.1", "known_error": "In our tests on 28 metals, its plasma frequencies missed the measured ones by 13% in the median and were mostly too high, most of all in the magnets Fe and FeSn, at 1.7 and 2.6 times the measured."}, "notes": ["BoltzTraP2 interpolated the bands from 1200 irreducible k-points. The sums over the Fermi surface are at 300 K, without spin–orbit coupling. The plasma frequency is Drude's, unscreened. All electrons are taken to have one mean free path λ, which isn't calculated. Correlations that make electrons heavier are left out.", "These are the figures of the magnetic order that is given, and can change much with that order.", "The remaining notes are on the crystal's structure and ground state.", "r²SCAN puts the magnetic metals Cr, Fe and Co too low in energy beside many of their compounds, so one that has been made can seem unstable, most of all where that element is among its competing phases.", "r²SCAN can give a metal moments that are too large, or that the real one lacks, and can choose the wrong order."], "structure": {"cell": {"a": 3.264, "c": 9.772}, "sites": [["Sc", "1a", 0, 0, 0], ["Sc", "2g", 0, 0, 0.3414], ["Fe", "1d", 0.5, 0.5, 0.5], ["Pd", "2h", 0.5, 0.5, 0.1639]], "relaxed_in": "r²SCAN", "starting_structure": "a calculated one from the Alexandria database"}, "values": {"plasma_frequency_eV": 5.35, "rms_fermi_velocity_1e5_m_per_s": 5.07, "resistivity_times_mean_free_path_1e-16_ohm_m2": 10.0, "lowest_plasma_frequency_eV": 4.61, "highest_plasma_frequency_eV": 5.69, "resistivity_times_mean_free_path_along_best_axis_1e-16_ohm_m2": 8.39, "resistivity_times_mean_free_path_along_worst_axis_1e-16_ohm_m2": 16.6, "spin_polarisation_of_current_percent": 43}, "ground_state": {"method": "r²SCAN", "program": "dft", "energy_above_hull_meV_per_atom": 68, "magnetic_order": "ferromagnetic"}, "notes_on_the_results": {"notes": ["The plasma frequency is 5.69 eV in the ab plane and 4.61 along c, with a root mean square of 5.35.", "The resistivity times λ is 8.39 × 10⁻¹⁶ Ω m² in the ab plane and 16.6 along c, with a harmonic mean of 10.0.", "The mean plasma frequency is 4.52 eV for the majority spin and 2.87 eV for the minority spin, which add in squares. In these sums the two spins have 0.27 and 0.47 states per eV and atom, with root-mean-square velocities of 7.07 and 3.41 × 10⁵ m/s. With one relaxation time, the current's spin polarisation is 43%, in favour of the majority spin."]}, "run_times": {"this_property": ["r²SCAN single point with band energies, 8 runs (6 atoms, 968 k-points, spin-polarised): from 10 s (bands at 84 k-points) to 18 s (bands at 320 k-points) on 16 vCPUs (AMD EPYC), summing to 2.0 min.", "BoltzTraP2, band interpolation and Boltzmann transport, 4 runs (6 atoms, 13 bands): from 17 s (462 irreducible k-points) to 26 s (1,200 irreducible k-points) on 4 vCPUs (AMD EPYC), summing to 87 s.", "Together these used 38 vCPU-minutes."]}}